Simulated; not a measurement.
{"formula": "SI2O6", "space_group": "C2/c", "property": "phonon spectrum", "method": {"name": "harmonic phonons by finite displacements in r²SCAN+rVV10", "program": "Our DFT code for the forces and phonopy 4.13 for the interpolation, with our own scripts for the force constants and sums", "known_error": "In our tests of r²SCAN, 11 of 136 crystals with a measured structure had an imaginary mode, and in 7 crystals whose lowest mode was at 20i to 73i cm⁻¹, VASP's lay within 9 cm⁻¹ of it."}, "notes": ["The force constants are from frozen waves at 6 distinct wavevectors, on a superlattice that is at least 9 Å across. One further wave was calculated apart, and the interpolation doesn't use it.", "The LO–TO splitting is from Born charges and ε∞ found by perturbation theory in our DFT code with r²SCAN.", "The optical frequencies at Γ are without the shift of the longitudinal modes.", "The dispersion's lines are in the reciprocal axes of the conventional cell, and run from Γ up to the wave that doubles the primitive cell. A point with * is interpolated, which is least sure for the lowest branches, and can make a real mode imaginary. At ζ = 0 the longitudinal modes have their shift for that direction. On a superlattice under 10 Å across, a low mode with * can be off by half or more, as one was in our test of HfVGe. Here the interpolation may well make the lowest modes too soft.", "Wavevectors q are in the reciprocal axes of the conventional cell.", "The values leave out spin–orbit coupling.", "The remaining notes are on the crystal's structure and ground state.", "The gap in r²SCAN+rVV10 is typically 20 to 30% too narrow, by our tests."], "caution": "Some of these results are doubtful; see the notes after them.", "structure": {"cell": {"a": 15.198, "b": 4.681, "c": 9.826, "beta": 125.14}, "sites": [["S", "4e", 0, 0.1852, 0.25], ["I", "8f", 0.1635, 0.2898, 0.7531], ["O", "8f", 0.0215, 0.3615, 0.1471], ["O", "8f", 0.0947, 0.0025, 0.3686], ["O", "8f", 0.2159, 0.4902, 0.1417]], "relaxed_in": "r²SCAN+rVV10", "starting_structure": "a calculated one from the Materials Project"}, "values": {"has_imaginary_modes": null, "highest_frequency_cm-1": 1148, "optical_frequencies_at_gamma_cm-1": [35, 37, 60, 68, 72, 80, 85, 94, 102, 104, 109, 113, 119, 158, 161, 181, 185, 189, 191, 192, 197, 210, 216, 279, 281, 403, 404, 428, 430, 433, 440, 492, 502, 512, 513, 561, 563, 565, 565, 587, 587, 630, 639, 956, 958, 1023, 1024, 1025, 1026, 1069, 1087], "highest_longitudinal_frequency_at_gamma_cm-1": 1148, "frequencies_at_zone_boundary_cm-1": {"q = (0, 0, 1/2)": [23, 23, 29, 29, 51, 51, 62, 62, 80, 80, 99, 99, 109, 109, 119, 119, 160, 160, 184, 184, 191, 191, 193, 193, 212, 212, 280, 280, 403, 403, 429, 429, 440, 440, 497, 497, 512, 512, 562, 562, 565, 565, 588, 588, 639, 639, 957, 957, 1024, 1024, 1030, 1030, 1082, 1082], "q = (1, 0, 1/2)": [38, 38, 42, 42, 62, 62, 76, 76, 86, 86, 102, 102, 113, 113, 137, 137, 172, 172, 179, 179, 189, 189, 217, 217, 281, 281, 291, 291, 408, 408, 427, 427, 440, 440, 492, 492, 512, 512, 565, 565, 578, 578, 621, 621, 635, 635, 957, 957, 1026, 1026, 1040, 1040, 1126, 1126], "q = (1, 0, 0)": [39, 41, 43, 50, 54, 65, 70, 75, 85, 85, 101, 105, 109, 116, 137, 139, 168, 176, 178, 180, 187, 190, 216, 218, 280, 283, 284, 297, 407, 408, 427, 428, 438, 443, 490, 491, 512, 512, 565, 566, 576, 580, 616, 627, 629, 636, 955, 958, 1026, 1027, 1029, 1049, 1123, 1127], "q = (1/2, 1/2, 1/2)": [52, 59, 68, 69, 76, 83, 84, 85, 90, 93, 96, 98, 110, 118, 120, 122, 134, 136, 147, 151, 190, 193, 227, 230, 259, 260, 268, 271, 403, 403, 428, 430, 435, 436, 494, 496, 550, 552, 559, 562, 578, 578, 580, 581, 631, 632, 955, 956, 1019, 1021, 1064, 1074, 1093, 1093], "q = (1/2, 1/2, 0)": [56, 58, 59, 77, 77, 82, 84, 85, 92, 92, 95, 102, 112, 114, 115, 126, 133, 137, 147, 150, 190, 193, 227, 230, 259, 261, 268, 271, 403, 403, 427, 430, 436, 437, 492, 498, 550, 551, 560, 561, 577, 579, 579, 583, 630, 634, 954, 957, 1019, 1022, 1066, 1080, 1081, 1097]}, "dispersion_cm-1": {"(ζ, 0, 0)": {"ζ = 0": [0, 0, 0, 35, 37, 60, 68, 72, 80, 86, 94, 102, 109, 110, 119, 121, 158, 161, 181, 185, 189, 191, 197, 210, 216, 269, 281, 307, 403, 404, 428, 430, 434, 440, 492, 502, 512, 513, 563, 565, 565, 578, 587, 619, 638, 639, 956, 958, 1023, 1025, 1026, 1050, 1087, 1128], "ζ = 1/2*": [22, 27, 39, 50, 59, 63, 69, 73, 81, 82, 82, 86, 115, 118, 132, 134, 167, 172, 177, 180, 199, 200, 204, 205, 244, 277, 280, 302, 405, 405, 428, 428, 436, 442, 491, 497, 512, 513, 565, 565, 572, 579, 599, 619, 637, 637, 956, 958, 1024, 1026, 1027, 1049, 1105, 1128], "ζ = 1": [39, 41, 43, 50, 54, 65, 70, 75, 85, 85, 101, 105, 109, 116, 137, 139, 168, 176, 178, 180, 187, 190, 216, 218, 280, 283, 284, 297, 407, 408, 427, 428, 438, 443, 490, 491, 512, 512, 565, 566, 576, 580, 616, 627, 629, 636, 955, 958, 1026, 1027, 1029, 1049, 1123, 1127]}, "(0, ζ, 0)": {"ζ = 0": [0, 0, 0, 35, 37, 60, 72, 80, 81, 85, 97, 102, 104, 109, 113, 119, 161, 181, 183, 185, 191, 192, 197, 210, 216, 279, 281, 292, 403, 404, 428, 432, 433, 440, 492, 504, 512, 561, 563, 563, 565, 587, 587, 598, 630, 639, 958, 959, 1024, 1025, 1026, 1069, 1087, 1107], "ζ = 1/2*": [54, 57, 62, 72, 76, 81, 82, 88, 93, 95, 95, 100, 117, 120, 123, 124, 138, 141, 142, 143, 200, 208, 221, 223, 260, 261, 263, 265, 403, 403, 427, 433, 433, 436, 492, 498, 548, 549, 558, 562, 576, 579, 580, 586, 630, 635, 953, 956, 1019, 1022, 1064, 1081, 1084, 1096], "ζ = 1": [39, 41, 43, 50, 54, 65, 70, 75, 85, 85, 101, 105, 109, 116, 137, 139, 168, 176, 178, 180, 187, 190, 216, 218, 280, 283, 284, 297, 407, 408, 427, 428, 438, 443, 490, 491, 512, 512, 565, 566, 576, 580, 616, 627, 629, 636, 955, 958, 1026, 1027, 1029, 1049, 1123, 1127]}, "(0, 0, ζ)": {"ζ = 0": [0, 0, 0, 35, 37, 60, 68, 72, 80, 85, 94, 102, 106, 109, 119, 121, 158, 161, 181, 187, 189, 191, 192, 197, 210, 216, 279, 281, 403, 404, 428, 430, 440, 441, 492, 502, 512, 513, 561, 563, 565, 565, 587, 587, 639, 639, 956, 958, 1023, 1025, 1026, 1032, 1078, 1087], "ζ = 1/4*": [14, 14, 27, 34, 34, 60, 65, 67, 79, 83, 96, 101, 107, 109, 119, 120, 159, 161, 182, 186, 190, 192, 192, 196, 210, 215, 280, 281, 403, 404, 429, 430, 440, 441, 494, 500, 512, 513, 562, 563, 565, 565, 588, 588, 639, 639, 956, 958, 1023, 1025, 1027, 1032, 1079, 1086], "ζ = 1/2": [23, 23, 29, 29, 51, 51, 62, 62, 80, 80, 99, 99, 109, 109, 119, 119, 160, 160, 184, 184, 191, 191, 193, 193, 212, 212, 280, 280, 403, 403, 429, 429, 440, 440, 497, 497, 512, 512, 562, 562, 565, 565, 588, 588, 639, 639, 957, 957, 1024, 1024, 1030, 1030, 1082, 1082]}}, "density_of_states": {"bin_width_cm-1": 100, "percent_of_modes": [18, 19, 13, 0, 15, 14, 5, 0, 0, 4, 10, 1], "percent_imaginary": 1.1}, "mean_frequency_cm-1": null, "zero_point_energy_meV_per_atom": null, "vibrational_entropy_J_per_K_mol_atoms": null, "isochoric_heat_capacity_J_per_K_mol_atoms": null}, "ground_state": {"method": "r²SCAN+rVV10", "program": "our DFT code", "energy_above_hull_meV_per_atom": 0, "magnetic_order": "none"}, "notes_on_the_results": {"notes": ["It isn't settled whether any mode is imaginary. Although no mode is imaginary at the wavevectors that were calculated, the interpolation makes 1.1% of the modes between them imaginary, down to 48i cm⁻¹. Calculated directly at q = (3/4, 1/4, 0), where it gave 47i, the lowest mode is 42 cm⁻¹. At its other dips, calculated directly, the lowest mode is 35 cm⁻¹ at q = (3/5, 1/5, −2/5). The interpolation dips at q = (0, 1/4, 1/2) too, where there is no direct result.", "The zone's boundary is listed only where a wave doubles the cell. The softest mode there has 70% of its kinetic energy on I and 23% on O.", "The sums over the modes don't count as values, since they need every mode to be real, which is in doubt. With every imaginary mode, which is 1.1% of all, taken as a real one of the same size, the sums over the zone give a mean frequency of 397 cm⁻¹, a zero-point energy of 73.9 meV per atom, and at 298 K an entropy of 23.8 and a heat capacity of 18.1 J/(K·mol of atoms). The lowest gap in the spectrum runs from 316 to 403 cm⁻¹."]}, "run_times": {"this_property": ["Our DFT code, r²SCAN+rVV10 single point, 181 runs: from 9 s (18 atoms, 96 k-points) to 1.8 min (90 atoms, 24 k-points) on 16 vCPUs, summing to 1.8 h.", "Our DFT code, r²SCAN DFPT permittivity and Born charges with their ground state (18 atoms, 60 k-points, further k-points of its own for the field's response): 42 s on 16 vCPUs (AMD EPYC).", "phonopy, phonon spectrum and thermal properties from given force constants (18 atoms): 7 s on 4 vCPUs (AMD EPYC).", "phonopy, phonon density of states from given force constants (18 atoms): 4 s on 4 vCPUs (AMD EPYC).", "phonopy, phonon dispersion from given force constants (18 atoms): 2 s on 4 vCPUs (AMD EPYC).", "Together these used 29 vCPU-hours."]}}